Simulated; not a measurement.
{"formula": "Cs2ZnGe3Se8", "space_group": "P2_12_12_1", "property": "relaxed structure and ground state", "method": {"name": "PBE0", "program": "dft", "in_general": "The crystal is relaxed with density functional theory in a plane-wave PAW code, using PBE0, a hybrid functional with a quarter of exact exchange, with spin. DFT starts from a learned potential's guess (PET-MAD or PET-OMat) where that lies near the starting structure, and from the starting structure too where the guess goes far. A few collinear magnetic orders are tried wherever a moment survives, and the relaxation keeps the starting symmetry unless such an order lowers it. All this is at 0 K, for perfectly ordered crystals, without zero-point energy, spin–orbit coupling, a Hubbard U or long-range dispersion forces. Here r²SCAN relaxes each crystal first and searches its magnetic orders. PBE0 then relaxes it again on a coarser k-mesh, and its energy is corrected to the usual mesh by the change that r²SCAN shows between the two. In HSE06, where we tested it, that leaves an error of about 2 meV per atom in an insulator, and up to 20 in a metal. Where both functionals give a crystal no moments and a gap of over 0.15 eV, and r²SCAN shows that the coarser mesh displaces its structure, that is corrected in the same way.", "caveats": ["PBE0 is meant for wide gaps. In our tests, those that it put under 5 eV were 0.5 eV too wide on average, though ZnO's and AgCl's were a little too narrow."]}, "structure": {"cell": {"a": 7.66, "b": 13.687, "c": 17.793}, "sites": [["Cs", "4a", 0.2348, 0.2073, 0.3491], ["Cs", "4a", 0.2495, 0.1295, 0.9428], ["Zn", "4a", 0.012, 0.9933, 0.6482], ["Ge", "4a", 0.013, 0.5255, 0.3488], ["Ge", "4a", 0.2288, 0.5467, 0.6829], ["Ge", "4a", 0.2409, 0.5475, 0.0201], ["Se", "4a", 0.0006, 0.9138, 0.0462], ["Se", "4a", -0.0001, 0.9185, 0.2588], ["Se", "4a", 0.0142, 0.1063, 0.7569], ["Se", "4a", 0.0169, 0.0984, 0.5335], ["Se", "4a", 0.2214, 0.3805, 0.6414], ["Se", "4a", 0.2367, 0.1226, 0.15], ["Se", "4a", 0.2374, 0.3785, 0.8485], ["Se", "4a", 0.2455, 0.3807, 0.0604]], "relaxed_in": "PBE0", "starting_structure": "a measured one from the Crystallography Open Database", "before_relaxation": {"space_group": "P2_12_12_1", "cell": {"a": 7.576, "b": 12.619, "c": 17.654}, "sites": [["Cs", "4a", 0.2452, 0.1851, 0.3484], ["Cs", "4a", 0.2486, 0.1255, 0.9464], ["Zn", "4a", 0.0125, 0.9973, 0.6516], ["Ge", "4a", 0.0114, 0.5195, 0.3476], ["Ge", "4a", 0.2362, 0.549, 0.679], ["Ge", "4a", 0.2377, 0.5607, 0.0168], ["Se", "4a", 0.003, 0.8973, 0.0482], ["Se", "4a", 0.0045, 0.9037, 0.2612], ["Se", "4a", 0.0162, 0.1115, 0.7648], ["Se", "4a", 0.0212, 0.1159, 0.5392], ["Se", "4a", 0.2362, 0.367, 0.6411], ["Se", "4a", 0.2372, 0.1281, 0.1502], ["Se", "4a", 0.2383, 0.3751, 0.8447], ["Se", "4a", 0.241, 0.379, 0.0536]]}}, "values": {"volume_Å3_per_atom": 33.31, "density_g_per_cm3": 4.2, "formation_energy_eV_per_atom": -0.763, "band_gap_eV": 3.17, "least_direct_gap_eV": 3.17, "magnetic_order": "none"}, "measured": ["Measured at an unlisted temperature: a = 7.576 Å, b = 12.619 Å and c = 17.654 Å (Morris et al., Chemistry of Materials, 2013; COD 4001807). The relaxed volume is 10.5% larger. In the measured cell, the relaxed fractional coordinates put every atom within 0.30 Å of its measured place. One Cs atom's nearest Cs in the measured crystal lies at 4.28 Å, and in the relaxed one those two lie 4.90 Å apart. Either the calculation or the measurement may be at fault, since published coordinates are often much less sure than the cell."], "notes_on_the_results": {"notes": ["Relaxed Cs₂ZnGe₃Se₈: space group P2_12_12_1, 56 atoms in the primitive cell, 33.31 Å³ per atom, 4.20 g/cm³", "Neighbours: Cs1 has 9 Se at 3.73 to 4.38 Å [1 more Se at 4.63 Å]. Cs2 has 9 Se at 3.69 to 4.03 Å. Zn has 4 Se at 2.47 to 2.50 Å [ZnSe₄ tetrahedron, angles 101 to 113°]. Ge1, Ge2 and Ge3 have 4 Se at 2.30 to 2.42 Å [GeSe₄ tetrahedron, angles 97 to 118°]. Se1 and Se8 have 2 Ge at 2.37 to 2.42 Å (83 to 102° apart) and 3 Cs at 3.80 to 4.38 Å. Se2 and Se5 have 2 Ge at 2.37 to 2.41 Å (83 to 101° apart) and 2 Cs at 3.85 to 4.12 Å. Se3 and Se6 have 1 Ge at 2.30 to 2.33 Å, 1 Zn at 2.48 to 2.49 Å (Ge–Se–Zn 98 to 106°) and 2 Cs at 3.69 to 3.83 Å. Se4 has 1 Ge at 2.30 Å, 1 Zn at 2.50 Å (Ge–Se–Zn 99°) and 3 Cs (1 at 3.94, 1 at 3.97 and 1 at 4.01 Å). Se7 has 1 Ge at 2.32 Å, 1 Zn at 2.47 Å (Ge–Se–Zn 106°) and 1 Cs at 3.80 Å. The shortest Ge–Ge distance is 3.18 Å and Zn–Ge 3.60 Å.", "Formation energy: −0.763 eV per atom, from bcc Cs (space group Im-3m), hcp Zn (space group P6_3/mmc), Ge (space group Fd-3m) and trigonal Se (space group P3_121).", "Magnetism: no moments.", "r²SCAN had relaxed the crystal to 31.84 Å³ per atom.", "Band gap (PBE0): 3.17 eV, direct, at Γ. On this structure r²SCAN's gap is 1.83 eV, and direct. PBE0 is meant for wide gaps. In our tests, those that it put under 5 eV were 0.5 eV too wide on average, though ZnO's and AgCl's were a little too narrow."]}, "run_times": {"this_calculation": ["The learned potential PET-MAD, first guess at the structure, which DFT may not use (56 atoms): 11 s on 4 vCPUs (Intel Xeon).", "r²SCAN single point, 4 runs (56 atoms): from 46 s (6 k-points, spin-polarised) to 91 s (45 k-points) on 16 vCPUs (AMD EPYC), summing to 5.0 min.", "r²SCAN single point, 2 runs (56 atoms, 2 k-points): 23 s each on 4 vCPUs (AMD EPYC).", "r²SCAN relaxation, 3 runs (56 atoms, 7 steps): from 42 s (2 k-points) to 4.0 min (45 k-points) on 16 vCPUs, summing to 6.5 min.", "PBE0 relaxation (56 atoms, 2 k-points, 7 steps): 2.4 min on 32 vCPUs (AMD EPYC).", "PBE0 single point (56 atoms, 2 k-points): 48 s on 32 vCPUs (AMD EPYC).", "r²SCAN single point with band energies, 2 runs (56 atoms, 6 k-points): 37 s (bands at 5 k-points) and 1.7 min (bands at 30 k-points) on 16 vCPUs (AMD EPYC).", "PBE0 single point with band energies (56 atoms, 4 k-points, bands at 1 k-point): 2.2 min on 32 vCPUs (AMD EPYC).", "Together these used 6.6 vCPU-hours."]}}